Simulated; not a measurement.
{"series": "Exchange of hydroxide, oxide or water for C₄H₆O₄, to give M(IV) with 1 × succinate, at a net charge of 0", "what_changes": "the element M", "about": "These values are gathered from the members' own records, and the series may have further members that aren't given here. A pair of members is compared in the methods that have both. The methods disagree on it if two put it in opposite orders, each by more than any stated margin, and it's otherwise too close to tell if one is within that margin. Signs are counted likewise. A percentage is null where the mean size is within the margin. Agreement between methods doesn't show that they're right.", "quantities": [{"quantity": "log₁₀ K of exchange, with 12 outer waters", "methods_and_checks": ["Single points in def2-TZVPD and SMD water, with any CCSD(T) in a local approximation (DLPNO) and near its basis limit, on B3LYP-D4's structures and vibrations of the lowest forms that a learned potential proposed, at 25 °C. Any CCSD(T) has ωB97M-V's outer waters. All methods share their arrangements, which scatter by about 6 kJ/mol a solute, so small differences between members may be chance. We found too few measured constants of this sort to check it. As a rough guide, this is the check of our binding constants. Against 553 binding constants that were measured, or follow from measured constants, ωB97M-V's values with 12 outer waters were 2.5 powers of ten off on average (50% of their mean size), with a mean error of +1.8.", {"for": ["Ti"], "about": "The local approximation can err more for a metal's oxo ions than for other species. On seven such reactions it was within 0.04 eV of canonical CCSD(T) for four, and off by 1.0, 2.2 and 2.3 powers of ten for the rest, the last being for HMnO₄'s pKa with no outer waters, which it puts at −2.0 against the canonical −4.3 (about 50% off)."}], "members": [{"member": "Ti", "note": "[Ti(OH)₄(H₂O)₂] + C₄H₆O₄ ⇌ [Ti(C₄H₅O₄)(OH)₃(H₂O)] + 2 H₂O.", "ωB97M-V": 6.2, "PBE0-D3(BJ)": 6.5, "r²SCAN-D4": 5.4, "CCSD(T)": 6.8}, {"member": "Zr", "note": "[Zr(OH)₄(H₂O)₂] + C₄H₆O₄ ⇌ [Zr(C₄H₄O₄)(OH)₂(H₂O)₂] + 2 H₂O.", "ωB97M-V": 4.3, "PBE0-D3(BJ)": 5.1, "r²SCAN-D4": 2.5, "CCSD(T)": 4.8}, {"member": "Hf", "note": "[Hf(OH)₄(H₂O)₂] + C₄H₆O₄ ⇌ [Hf(C₄H₄O₄)(OH)₂(H₂O)₂] + 2 H₂O.", "ωB97M-V": 5.9, "PBE0-D3(BJ)": 7.0, "r²SCAN-D4": 4.4, "CCSD(T)": 6.2}], "agreement": {"margin": 0.5, "all methods": {"on_each_member's_sign": {"agree": 3, "disagree": 0}, "on_each_pair's_order": {"agree": 2, "disagree": 0, "too_close_to_tell": 1}}, "PBE0-D3(BJ) against ωB97M-V": {"on_each_member's_sign": {"agree": 3, "disagree": 0}, "on_each_pair's_order": {"agree": 2, "disagree": 0, "too_close_to_tell": 1}, "mean_difference": 0.733, "mean_absolute_difference_as_percent_of_the_mean_size": 13.4, "mean_absolute_difference_in_changes_between_members_as_percent_of_their_mean_size": 42.1}, "r²SCAN-D4 against ωB97M-V": {"on_each_member's_sign": {"agree": 3, "disagree": 0}, "on_each_pair's_order": {"agree": 2, "disagree": 0, "too_close_to_tell": 1}, "mean_difference": -1.37, "mean_absolute_difference_as_percent_of_the_mean_size": 25.0, "mean_absolute_difference_in_changes_between_members_as_percent_of_their_mean_size": 52.6}, "CCSD(T) against ωB97M-V": {"on_each_member's_sign": {"agree": 3, "disagree": 0}, "on_each_pair's_order": {"agree": 2, "disagree": 0, "too_close_to_tell": 1}, "mean_difference": 0.467, "mean_absolute_difference_as_percent_of_the_mean_size": 8.5, "mean_absolute_difference_in_changes_between_members_as_percent_of_their_mean_size": 15.8}}}, {"quantity": "log₁₀ K of exchange, with no outer waters", "methods_and_checks": ["Single points in def2-TZVPD and SMD water, with any CCSD(T) in a local approximation (DLPNO) and near its basis limit, on B3LYP-D4's structures and vibrations of the lowest forms that a learned potential proposed, at 25 °C. Each species' form was chosen by ωB97M-V, allowing for outer waters, and so needn't be its lowest without them, or in another method. We found too few measured constants of this sort to check it. As a rough guide, this is the check of our binding constants. Against 553 binding constants that were measured, or follow from measured constants, ωB97M-V's values with no outer waters were 9.3 powers of ten off on average (185% of their mean size), with a mean error of +9.3.", {"for": ["Ti"], "about": "The local approximation can err more for a metal's oxo ions than for other species. On seven such reactions it was within 0.04 eV of canonical CCSD(T) for four, and off by 1.0, 2.2 and 2.3 powers of ten for the rest, the last being for HMnO₄'s pKa with no outer waters, which it puts at −2.0 against the canonical −4.3 (about 50% off)."}], "members": [{"member": "Ti", "note": "[Ti(OH)₄(H₂O)₂] + C₄H₆O₄ ⇌ [Ti(C₄H₅O₄)(OH)₃(H₂O)] + 2 H₂O.", "ωB97M-V": 5.8, "PBE0-D3(BJ)": 6.1, "r²SCAN-D4": 5.9, "LC-ωPBE-D3(BJ)": 6.5, "CCSD(T)": 6.4}, {"member": "Zr", "note": "[Zr(OH)₄(H₂O)₂] + C₄H₆O₄ ⇌ [Zr(C₄H₄O₄)(OH)₂(H₂O)₂] + 2 H₂O.", "ωB97M-V": 6.8, "PBE0-D3(BJ)": 7.2, "r²SCAN-D4": 6.3, "LC-ωPBE-D3(BJ)": 7.6, "CCSD(T)": 7.3}, {"member": "Hf", "note": "[Hf(OH)₄(H₂O)₂] + C₄H₆O₄ ⇌ [Hf(C₄H₄O₄)(OH)₂(H₂O)₂] + 2 H₂O.", "ωB97M-V": 7.6, "PBE0-D3(BJ)": 7.8, "r²SCAN-D4": 6.6, "LC-ωPBE-D3(BJ)": 8.5, "CCSD(T)": 7.9}], "agreement": {"margin": 0.5, "all methods": {"on_each_member's_sign": {"agree": 3, "disagree": 0}, "on_each_pair's_order": {"agree": 1, "disagree": 0, "too_close_to_tell": 2}}, "PBE0-D3(BJ) against ωB97M-V": {"on_each_member's_sign": {"agree": 3, "disagree": 0}, "on_each_pair's_order": {"agree": 3, "disagree": 0}, "mean_difference": 0.3, "mean_absolute_difference_as_percent_of_the_mean_size": 4.5, "mean_absolute_difference_in_changes_between_members_as_percent_of_their_mean_size": 11.1}, "r²SCAN-D4 against ωB97M-V": {"on_each_member's_sign": {"agree": 3, "disagree": 0}, "on_each_pair's_order": {"agree": 1, "disagree": 0, "too_close_to_tell": 2}, "mean_difference": -0.467, "mean_absolute_difference_as_percent_of_the_mean_size": 7.9, "mean_absolute_difference_in_changes_between_members_as_percent_of_their_mean_size": 61.1}, "LC-ωPBE-D3(BJ) against ωB97M-V": {"on_each_member's_sign": {"agree": 3, "disagree": 0}, "on_each_pair's_order": {"agree": 3, "disagree": 0}, "mean_difference": 0.8, "mean_absolute_difference_as_percent_of_the_mean_size": 11.9, "mean_absolute_difference_in_changes_between_members_as_percent_of_their_mean_size": 11.1}, "CCSD(T) against ωB97M-V": {"on_each_member's_sign": {"agree": 3, "disagree": 0}, "on_each_pair's_order": {"agree": 3, "disagree": 0}, "mean_difference": 0.467, "mean_absolute_difference_as_percent_of_the_mean_size": 6.9, "mean_absolute_difference_in_changes_between_members_as_percent_of_their_mean_size": 16.7}}}, {"quantity": "the product's shortest bond from the centre to that ligand, in Å", "methods_and_checks": ["B3LYP-D4 in C-PCM water, with no outer waters. Each species' form was chosen by ωB97M-V, allowing for outer waters, and so needn't be its lowest without them, or in another method."], "members": [{"member": "Ti", "note": "In [Ti(C₄H₅O₄)(OH)₃(H₂O)].", "B3LYP-D4": 2.116}, {"member": "Zr", "note": "In [Zr(C₄H₄O₄)(OH)₂(H₂O)₂].", "B3LYP-D4": 2.09}, {"member": "Hf", "note": "In [Hf(C₄H₄O₄)(OH)₂(H₂O)₂].", "B3LYP-D4": 2.087}]}]}